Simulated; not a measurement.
{"formula": "KSbO2", "space_group": "C2/c", "property": "refractive index and optical absorption", "method": {"name": "r²SCAN by independent particles, moved to HSE06's gap, without excitons, local fields, phonons or spin–orbit coupling", "program": "dft", "known_error": "In our tests on 54 crystals with direct gaps over 1.2 eV, it missed the refractive index measured below the gap by 3% on average, while Abbe numbers were about a quarter too high, and absorption near the edge was often only half the measured."}, "notes": ["If p, d or f levels of Sb form a band edge, spin–orbit coupling mixes them, which can brighten a weak or forbidden transition, though not one that parity forbids, and can shrink the spread between polarisations.", "The onsets share the error of HSE06's gap. In our tests on 31 oxides and halides of Zn, Cd, Ga, In, Ge, Sn or Sb, HSE06's gap was nearly always narrower than the measured one, by 0.55 eV on average.", "Coordinates of k are in the reciprocal axes of the conventional cell.", "The remaining notes are on the crystal's structure and ground state.", "The gap in r²SCAN is typically 20 to 30% too narrow, by our tests."], "caution": "The crystal's structure or ground state is in some doubt; see the notes after the results.", "values": {"refractive_index_at_long_wavelengths": 1.91, "electronic_permittivity": 3.67, "refractive_index_at_589_nm": 1.98, "refractive_index_at_589_nm_by_polarisation": {"along b": 1.88, "at 23° from a": 1.98, "at 12° from c": 2.08}, "birefringence_at_long_wavelengths": 0.173, "birefringence_at_589_nm": 0.196, "abbe_number": 19, "onset_of_direct_absorption_at_1_per_μm_eV": 3.39, "onset_above_band_gap_eV": 0.47, "onset_of_direct_absorption_at_10_per_μm_eV": 4.45, "direct_absorption_at_589_nm_per_μm": 0, "efficiency_of_an_ideal_solar_cell_0.5_μm_thick_by_direct_absorption_percent": 2.3}, "structure": {"cell": {"a": 7.879, "b": 8.325, "c": 5.598, "beta": 124.81}, "sites": [["K", "4e", 0, 0.1345, 0.25], ["Sb", "4e", 0, 0.5978, 0.25], ["O", "8f", 0.1811, 0.4488, 0.219]], "relaxed_in": "r²SCAN", "starting_structure": "a calculated one from the Materials Project"}, "ground_state": {"method": "r²SCAN", "program": "dft", "energy_above_hull_meV_per_atom": 0, "magnetic_order": "none"}, "notes_on_the_results": {"notes": ["Every transition is moved up by 0.63 eV, which makes the least direct gap 2.93 eV, as in HSE06. That is also its band gap.", "The transition across r²SCAN's least direct gap, at the zone-boundary point k = (0, 1, 0), is forbidden or nearly so: its Kane energy 2|p|²/m is under 0.01 eV. The first transition at that point whose mean Kane energy is 1 eV or more lies 1.08 eV higher.", "Direct absorption that is under 1 per μm, but can still matter in a thick piece, begins at the least direct gap of 2.93 eV.", "Some polarisation reaches 1 per μm at 3.17 eV, and at 4.01 eV all of them do, a spread of 0.84 eV. The first polarisation lies perpendicular to the bc plane and the last at 8° from c, 82° apart.", "Up to 10 eV, the mean ε₂, smoothed, has peaks of 3.6 at 5.1 eV, 3.1 at 5.9 eV, 4.8 at 6.8 eV and 2.9 at 8.7 eV.", "Sunlight (AM1.5G) offers 2.3 mA/cm² above the band gap of 2.93 eV, of which a film 500 nm thick on a mirror, with no reflection at its front, absorbs 0.9. With only the radiative loss of a perfect absorber with that gap, a film's efficiency would be 2.3%.", "The remaining notes are on the crystal's structure and ground state.", "Learned potentials relaxed some other structures of this formula and put them higher, and DFT didn't calculate them, so one may still be lower."]}, "run_times": {"this_property": ["HSE06 single point with band energies (8 atoms, 60 k-points, bands at 3 k-points): 9 s on 16 vCPUs (AMD EPYC).", "r²SCAN single point with independent-particle optics, 2 runs (8 atoms, 5×5×5 k-mesh): 8 s (1 k-point for the optics, 14 empty bands) and 83 s (31 empty bands) on 4 vCPUs (AMD EPYC).", "Together these used 8.5 vCPU-minutes."]}}